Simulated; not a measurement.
{"formula": "Sr3SnBi4", "space_group": "Pmn2_1", "property": "Mössbauer parameters", "of": {"nucleus": "119Sn"}, "method": {"name": "r²SCAN+rVV10", "program": "dft", "known_error": "In our tests its isomer shifts missed 27 measured ones by 0.12 mm/s on average, and its splittings were typically a quarter off, and too large for tin(II)."}, "notes": ["The parameters are for atoms at rest. Velocities are for the γ ray of 23.87 keV. The splitting has the sign of eQVzz, for the excited level's tabulated quadrupole moment Q of −132 mb (Stone, IAEA, INDC(NDS)-0833, 2021).", "The isomer shift is against CaSnO₃ or SnO₂, from the density at the nucleus by a straight line that is fitted to the measured shifts of 27 sites. How well it ranks similar crystals hasn't been tested.", "Spin–orbit coupling is left out, which can move the gradients at and beside Sn and Bi. In our tests it moved some heavy elements' by next to nothing, and Bi's in Bi₂Se₃ by over half."], "values": {"sites": {"Sn": {"isomer_shift_mm_per_s": 2.57, "quadrupole_splitting_mm_per_s": -0.48, "Vzz_1e21_V_per_m2": 5.8, "asymmetry": 0.05, "Vzz_axis": "along b (towards a neighbouring Bi)"}}}, "structure": {"cell": {"a": 11.173, "b": 6.924, "c": 6.913}, "sites": [["Sr", "2a", 0, -0.006, 0], ["Sr", "4b", 0.2458, 0.3206, 0.2711], ["Sn", "2a", 0, 0.3859, 0.5822], ["Bi", "2a", 0, 0.4906, 0.007], ["Bi", "2a", 0, 0.9477, 0.5027], ["Bi", "4b", 0.2434, 0.8155, 0.28]], "relaxed_in": "r²SCAN+rVV10", "starting_structure": "a calculated one from the Alexandria database"}, "ground_state": {"method": "r²SCAN+rVV10", "program": "dft", "energy_above_hull_meV_per_atom": 103, "magnetic_order": "none"}, "notes_on_the_results": {"notes": ["By Löwdin's projections, Sn's valence shell holds 1.57 s and 2.54 p electrons, of which the p orbital along the axis of Vzz holds 0.78 electrons, and the two across it 0.88 each on average. These counts move charge from anions to cations, so they compare only between sites with like neighbours, and to about 0.03 electron. In our tests an imbalance of under 0.2 electron followed the gradient poorly. In a few test crystals an s electron was worth about +3.6 mm/s of shift, and a p electron −0.4."]}, "run_times": {"this_property": ["r²SCAN+rVV10 single point with electric field gradients, 2 runs (16 atoms): 46 s (150 k-points) and 78 s (392 k-points) on 16 vCPUs (Intel Xeon).", "r²SCAN+rVV10 single point (16 atoms, 150 k-points): 47 s on 16 vCPUs (Intel Xeon).", "Together these used 46 vCPU-minutes."]}}